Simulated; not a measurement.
{"formula": "Rb3Ho2SbTe6", "space_group": "C2/m", "property": "effective masses", "method": {"name": "r²SCAN+rVV10 without spin–orbit coupling or phonons, as the bare bands' conductivity masses, averaged over each edge's carriers at 300 K", "program": "Our DFT code and BoltzTraP2 26.3.1", "known_error": "We have no test with 4f electrons in the core, and in our tests against HSE06 with spin–orbit coupling, r²SCAN's mean masses were 8% off for the electrons of 12 semiconductors and 13% off for the holes of nine, which were mostly too light."}, "notes": ["A carrier's mass is the harmonic mean over directions.", "The distance to the next band is the least at one k-point, among the states within 0.1 eV of the edge.", "Spin–orbit coupling on its heavy atoms can change the masses markedly.", "Real 4f levels, which are left out, can lie within the gap, and then take the place of a band edge.", "Coordinates of k are in the reciprocal axes of the conventional cell.", "The remaining notes are on the crystal's structure and ground state.", "Ho is calculated as trivalent, with its 4f electrons held in the core, so their moment and levels are left out. Its PAW file is pslibrary's, regenerated with an added f projector that was set by agreement with VASP.", "The ground state leaves out spin–orbit coupling, which may narrow its gap.", "The gap in r²SCAN+rVV10 is usually too narrow, but the 4f levels that are left out, above all Pr's and Tb's, can really lie inside a wide gap, and make the real one narrower still."], "structure": {"cell": {"a": 7.762, "b": 13.445, "c": 8.798, "beta": 107.1}, "sites": [["Rb", "2a", 0, 0, 0], ["Rb", "4g", 0, 0.3336, 0], ["Ho", "4h", 0, 0.1667, 0.5], ["Sb", "2d", 0, 0.5, 0.5], ["Te", "4i", 0.2328, 0, 0.6994], ["Te", "8j", 0.2333, 0.3332, 0.6995]], "relaxed_in": "r²SCAN+rVV10", "starting_structure": "a calculated one from the Alexandria database"}, "values": {"electron_mass_mₑ": 1.3, "electron_masses_by_direction_mₑ": {"at 5° from the normal to the ab plane": 0.83, "at 5° from a": 1.6, "along b": 2.3}, "electron_density_of_states_mass_mₑ": 2.5, "effective_density_of_conduction_states_at_300_K_per_cm3": 9.7e+19, "conduction_bottom_at": "zone-boundary point k = (0, 1, 0)", "distance_to_the_next_conduction_band_eV": 0.07, "hole_mass_mₑ": 1.2, "hole_masses_by_direction_mₑ": {"along b": 0.79, "along a": 0.79, "normal to the ab plane": 13}, "hole_density_of_states_mass_mₑ": 5.1, "effective_density_of_valence_states_at_300_K_per_cm3": 2.9e+20, "valence_top_at": "near k = (0.22, 0, −0.11)", "distance_to_the_next_valence_band_eV": 0.14}, "ground_state": {"method": "r²SCAN+rVV10", "program": "our DFT code", "energy_above_hull_meV_per_atom": 2, "magnetic_order_without_4f_moments": "none"}, "run_times": {"this_property": ["Our DFT code, r²SCAN+rVV10 single point with band energies, 6 runs (12 atoms, 3×3×3 k-mesh): from 14 s (bands at 285 k-points) to 74 s (bands at 320 k-points) on 16 vCPUs, summing to 3.5 min.", "Our DFT code, r²SCAN+rVV10 single point with band energies (12 atoms, 3×3×3 k-mesh, bands at 1 k-point): 16 s on 4 vCPUs (Intel Xeon).", "BoltzTraP2, band interpolation and Boltzmann transport (12 atoms, 9 bands, 815 irreducible k-points): 21 s on 4 vCPUs (AMD EPYC).", "Together these used 58 vCPU-minutes."]}}